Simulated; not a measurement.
{"formula": "CsLiHgS2", "space_group": "Cmme", "property": "point defect", "of": {"defect": "Li vacancy"}, "method": {"name": "DD-RSH-CAM supercell at one k-point, with the atoms held where r²SCAN+rVV10 left them after a search in PBEsol, and corrected for its size", "program": "VASP 6.6.1, with our DFT code for the band gap and the permittivities, and pydefect 0.10.1 for the correction"}, "notes": ["Charges from +3 to −1 were calculated, in a supercell of 50 atoms whose images lie 9.9 Å apart. There, at one mean-value k-point, away from Γ, VASP relaxed 16 defect structures with PBEsol, and then, with r²SCAN+rVV10, the best at each charge that the defect held. A relaxation stops, often at its first step in the second functional, once it is predicted to gain under 4 meV more in the first or 8 meV in the second, and that gain is counted. One that runs out of steps may have up to 50 meV left. The size correction (after Kumagai and Oba) uses a static permittivity of 7.2 to 9.1 by axis.", "VASP then ran DD-RSH-CAM on six of the defect's structures and on the perfect cell, with the atoms held. Those are the states that were stable in r²SCAN or might become so, and the hybrid hasn't tested any other charge. The valence-band top is the perfect cell's highest level, moved by r²SCAN's step from its k-point to the true top, and the gap of 4.4 eV is DD-RSH-CAM's by our DFT code. These values leave out spin–orbit coupling, which narrows the ground state's gap by 0.20 eV. DD-RSH-CAM's share of exact exchange falls from 100% at short range to 24% at long range, which is the inverse of the crystal's electronic permittivity, and is half way between at 0.4 Å.", "The remaining notes are on the crystal's structure and ground state.", "The gap in r²SCAN+rVV10 is typically 20 to 30% too narrow, by our tests.", "With spin–orbit coupling a gap in r²SCAN+rVV10 is usually too narrow, so it needn't be nearer the real one than the gap without."], "caution": "Some of these results are doubtful; see the notes after them.", "structure": {"cell": {"a": 6.146, "b": 14.265, "c": 6.137}, "sites": [["Cs", "4g", 0, 0.25, 0.26], ["Li", "4a", 0.25, 0, 0], ["Hg", "4d", 0, 0, 0.5], ["S", "8m", 0, 0.1057, 0.7886]], "relaxed_in": "r²SCAN+rVV10", "starting_structure": "a guess, made by putting other elements into another crystal's structure, and relaxing or resizing it with learned potentials"}, "values": {"stable_charges": null, "transition_levels": null}, "ground_state": {"method": "r²SCAN+rVV10", "program": "our DFT code", "energy_above_hull_meV_per_atom": 0, "magnetic_order": "none"}, "notes_on_the_results": {"notes": ["Its levels in DD-RSH-CAM aren't settled, since not every run finished soundly.", "Counting from the valence-band top, the study from r²SCAN+rVV10's energies, in HSE06's gap of 3.5 eV, has (+3/+1) at 0.05 eV; (+1/−1) at 0.90 eV. That puts (+3/+1) 3.45 eV and (+1/−1) 2.59 eV below HSE06's conduction-band bottom.", "These further numbers aren't settled. By DD-RSH-CAM's own states, at +3, +2, +1, 0 and −1, (+3/+1) lies 0.81 eV above the valence-band top, the metastable (0/−1) lies 1.17 eV above the valence-band top and (+1/−1) lies 1.64 eV above the valence-band top.", "The remaining notes are on the crystal's structure and ground state.", "Learned potentials relaxed some other structures of this formula and put them higher, and DFT didn't calculate them, so one may still be lower."], "on_the_method": {"known_error": "This sort of defect wasn't checked systematically, but donors' levels deeper than 0.1 eV were 0.4 eV from measured ones on average, and anion vacancies' 0.2 eV."}}, "run_times": {"this_property": ["Our DFT code, r²SCAN DFPT permittivity and Born charges with their ground state (10 atoms, 36 k-points, further k-points of its own for the field's response): 19 s on 16 vCPUs (Intel Xeon).", "Our DFT code, RPA@r²SCAN dielectric matrix at one q-point with its ground state (10 atoms, 4 k-points, 1,122 empty bands, 150 eV screening cutoff): 19 s on 16 vCPUs (AMD EPYC).", "Our DFT code, DD-RSH-CAM single point (10 atoms, 36 k-points): 24 s on 16 vCPUs (AMD EPYC).", "Our DFT code, DD-RSH-CAM's screened stand-in single point with band energies (10 atoms, 36 k-points, bands at 4 k-points): 50 s on 16 vCPUs (AMD EPYC).", "Our DFT code, r²SCAN single point, 2 runs (10 atoms): 8 s (36 k-points) and 15 s (144 k-points) on 4 vCPUs (Intel Xeon).", "Our DFT code, r²SCAN single point with band energies, 4 runs (10 atoms): from 5 s (90 k-points, bands at 4 k-points) to 22 s (36 k-points, bands at 64 k-points) on 4 vCPUs, summing to 54 s.", "Our DFT code, HSE06 single point with band energies (10 atoms, 36 k-points, bands at 4 k-points): 46 s on 16 vCPUs (AMD EPYC).", "Our DFT code, r²SCAN DFPT Γ-point phonons, permittivity and Born charges with their ground state (10 atoms, 36 k-points, further k-points of its own for the field's response): 15 s on 16 vCPUs (AMD EPYC).", "pydefect, finite-size charge corrections, 26 runs: 2 to 5 s each on 4 vCPUs, summing to 57 s.", "Its runs, timed or not, include those on the perfect crystal, and the semilocal search for the defect's structures."]}}